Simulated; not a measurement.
{"formula": "Pt2ScO6", "space_group": "P-31m", "property": "magnetocrystalline anisotropy and orbital moments", "method": {"name": "r²SCAN with spin–orbit coupling, by second variation with a local stand-in for r²SCAN's exchange–correlation kernel in the spins' response", "program": "dft", "known_error": "On 20 ferromagnetic metals in our tests, given their measured structures and orders, it had the measured easy direction for 15 and the anisotropy constant within a factor of two for 10, but another order can reverse its sign."}, "notes": ["These values belong to the calculated collinear order, which may well not be the real one, and another order would have others.", "The finest k-mesh has 3,528 points, with 67 empty bands and a smearing of 0.1 eV.", "The remaining notes are on the crystal's structure and ground state.", "Without a U, r²SCAN can turn an insulating oxide or halide with moments into a metal.", "r²SCAN can give a metal moments that are too large, or that the real one lacks, and can choose the wrong order."], "caution": "The crystal's structure or ground state is in some doubt; see the notes after the results.", "structure": {"cell": {"a": 5.151, "c": 4.454}, "sites": [["Pt", "2c", "1/3", "2/3", 0], ["Sc", "1b", 0, 0, 0.5], ["O", "6k", 0.3456, 0, 0.2375]], "relaxed_in": "r²SCAN", "starting_structure": "a calculated one from the Alexandria database"}, "values": {"anisotropy_constant_MJ_per_m3": null}, "ground_state": {"method": "r²SCAN", "program": "dft", "energy_above_hull_meV_per_atom": 93, "magnetic_order": "ferromagnetic"}, "notes_on_the_results": {"notes": ["None of the figures below is given as a value, since it is an oxide or a halide that comes out as a metal, which is often false and then spoils the anisotropy.", "Spin–orbit coupling is added to the collinear state by second variation. In r²SCAN the spin moments within atomic spheres are Pt 0.15, O 0.10 μB. The net spin moment gives μ₀M = 0.11 T.", "The spins come out lying in the plane at right angles to c. Along c they cost 1.29 meV per magnetic atom more, so K = −4.05 MJ/m³, to within about 0.10 from the k-points and their smearing.", "Orbital moments within atomic spheres, in second variation, with the spins along c and then along [1 −1 0], and positive where parallel to the atom's spin: Pt 0.053 and 0.076; O 0.010 and 0.013 μB.", "The remaining notes are on the crystal's structure and ground state.", "The Pt ions lie on a symmetry axis and, by a rough count from the net moment, may have their d level partly filled. Uniform strains that split it led to no clearly lower state, but no run started from a Jahn–Teller distortion that alternates from ion to ion. So r²SCAN could have missed a gap that needs such a distortion, or an order of the orbitals or charges.", "Spin–orbit coupling takes the ground state's density of states at the Fermi level from 0.48 to 0.63 per eV per atom. So large a change may come from a sharp peak, and is then unreliable."]}, "run_times": {"this_property": ["r²SCAN single point with force-theorem magnetic anisotropy (9 atoms, 441 k-points, spin-polarised): 70 s on 4 vCPUs (Intel Xeon).", "r²SCAN single point with force-theorem magnetic anisotropy (9 atoms, 441 k-points, 3,528-point k-mesh for the non-self-consistent bands, spin-polarised): 62 s on 16 vCPUs (Intel Xeon).", "pymatgen, Ewald sums of magnetic dipoles: 1 s on 4 vCPUs (AMD EPYC).", "Together these used 21 vCPU-minutes."]}}